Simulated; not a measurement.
{"formula": "La2Pd3PtP4", "space_group": "P-4m2", "property": "electric field gradients and quadrupole couplings", "method": {"name": "r²SCAN", "program": "dft", "known_error": "In our tests on 74 crystals, 83 quadrupole couplings of various elements lay typically 10% from the measured ones, and within 25% four times in five, though small ones can be far off."}, "notes": ["The gradients are for atoms at rest. Vzz is the tensor's principal value of largest size. A coupling is the size of eQVzz/h, for the isotope's tabulated quadrupole moment Q (Stone, IAEA, INDC(NDS)-0833, 2021). A site's number counts its element's sites in the structure's order.", "Spin–orbit coupling is left out, which can move the gradients at and beside Pt. In our tests it moved some heavy elements' by next to nothing, and Bi's in Bi₂Se₃ by over half."], "caution": "Some of these results are doubtful; see the notes after them.", "values": {"sites": {"La": {"Vzz_1e21_V_per_m2": -3.39, "asymmetry": 0.36, "Vzz_axis": "along c (towards a neighbouring Pd)", "isotope": "139La", "quadrupole_coupling_size_MHz": 16.9, "highest_NQR_line_MHz": 3.57}, "Pd1": {"Vzz_1e21_V_per_m2": null}, "Pd2": {"Vzz_1e21_V_per_m2": null}, "Pt": {"Vzz_1e21_V_per_m2": null}, "P1": {"Vzz_1e21_V_per_m2": -4.63, "asymmetry": 0.0}, "P2": {"Vzz_1e21_V_per_m2": -4.71, "asymmetry": 0.0}, "P3": {"Vzz_1e21_V_per_m2": -1.53, "asymmetry": 0.33}}}, "structure": {"cell": {"a": 4.353, "c": 9.516}, "sites": [["La", "2g", 0, 0.5, 0.2551], ["Pd", "1a", 0, 0, 0], ["Pd", "2g", 0, 0.5, 0.6137], ["Pt", "1b", 0.5, 0.5, 0], ["P", "1c", 0.5, 0.5, 0.5], ["P", "1d", 0, 0, 0.5], ["P", "2g", 0, 0.5, 0.8697]], "relaxed_in": "r²SCAN", "starting_structure": "a calculated one from the Alexandria database"}, "ground_state": {"method": "r²SCAN", "program": "dft", "energy_above_hull_meV_per_atom": 101, "magnetic_order": "none"}, "notes_on_the_results": {"notes": ["In 10²¹ V/m², Vzz comes out as +1.14 (asymmetry 0.00) at Pd1, −1.29 (asymmetry 0.25) at Pd2 and −2.38 (asymmetry 0.00) at Pt. That isn't given as a value, since it's what is left of large parts that cancel, on which our codes have disagreed.", "At P1, P2 and P3, a coarser mesh of k-points may change the gradient by up to a quarter, or by 0.04 × 10²¹ V/m² where it is small."]}, "run_times": {"this_property": ["r²SCAN single point with electric field gradients (10 atoms, 2,028 k-points): 23 s on 16 vCPUs (AMD EPYC).", "r²SCAN single point with electric field gradients (10 atoms, 1,024 k-points): 35 s on 4 vCPUs (AMD EPYC).", "Together these used 8.5 vCPU-minutes."]}}